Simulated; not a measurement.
{"formula": "Tl3Ca2NpSe6", "space_group": "C2/m", "property": "orbital make-up of the electronic states", "method": {"name": "r²SCAN+rVV10, with Löwdin's projections of the states", "program": "our DFT code", "known_error": "In our tests on 61 crystals, our DFT code and VASP agreed within 0.05 eV on a centre and 1 point on a share nine times in ten, but another choice of orbitals often changes a share by 10 to 60% of itself, and typically moves a centre by 0.1 eV, or by 0.3 for an early metal's d and 0.7 for a metal's p."}, "notes": ["Our DFT code projects the states on free atoms' orbitals, made orthogonal by Löwdin's method, and our own script averages over energy, so counts and shares are approximate.", "A shell's centre is the mean energy of the middle 80% of its filled states, over all its element's atoms, and its marks are the means around their 10% and 90% points. Its count includes its share of the bonds, so a formally empty shell has one too.", "Energies are from the valence-band top, and states are counted down to −12 eV, or −17 for Tl 6s, Tl 6p, Np 6d and Se 4p. A shell may have gaps between its marks, so its centre is a mean and needn't be a level. Weight in a distant band can pull a mark far out, and the centre too.", "In reality the 5f states of Np are much changed by spin–orbit coupling and by correlation, which are left out, so their figures are only a rough guide.", "The shares of the highest filled and the lowest empty state are means over any states that are degenerate with them. Those within 0.3 eV can differ, since a flatter band nearby can outweigh that state.", "The rest of the states lies in shells that aren't named, such as most elements' outer s, or in no orbital, as between the atoms. Most metals' empty p shells aren't projected on, so their neighbours' counts and shares take in part of that weight.", "The empty d shell of Ca is projected on for the shares, and not for the counts.", "The d shells of Ca and Np are wide enough to take in part of the neighbours' states, so their weight in the filled states can be too high.", "These states are calculated without spin–orbit coupling, which would split Se 4p and Tl 6p, and could mix or swap the make-up of the band edges.", "The remaining notes are on the crystal's structure and ground state.", "A partly filled 5f shell has several states in r²SCAN, and a calculation can end in one that is up to 0.1 eV per atom above the lowest, with another gap and another ranking of the magnetic orders.", "The ground state's moments on neptunium are the spins alone, without the orbital moments that spin–orbit coupling brings. The real moments on neptunium, and their order, may be quite different, or they may vanish.", "r²SCAN puts the filled 5f levels of neptunium too high and the empty ones too low, so the real gap may be much wider than r²SCAN's.", "The ground state's band edges weren't searched for again with spin–orbit coupling, so its gap with that may be too wide. The ground state's two gaps alone don't show whether spin–orbit coupling has inverted the bands.", "r²SCAN+rVV10 can choose the wrong magnetic order, or give one to a crystal that really has none."], "values": {"filled_shells": {"Tl 6s": {"electrons_per_atom": 1.9, "centre_eV": -4.48, "lower_mark_eV": -5.9, "upper_mark_eV": -1.0}, "Tl 6p": {"electrons_per_atom": 1.0, "centre_eV": null, "lower_mark_eV": null, "upper_mark_eV": -1.6}, "Np 6d": {"electrons_per_atom": 2.6, "centre_eV": null, "lower_mark_eV": null, "upper_mark_eV": -1.5}, "Np 5f": {"electrons_per_atom": 3.9, "centre_eV": -1.3, "lower_mark_eV": -2.1, "upper_mark_eV": -0.6}, "Se 4p": {"electrons_per_atom": 4.7, "centre_eV": -2.13, "lower_mark_eV": -3.9, "upper_mark_eV": -1.1}}, "shares_within_0.3_eV_of_the_valence_band_top_percent": {"Se 4p": 45, "Np 5f": 35, "Tl 6s": 15, "Tl 6p": 1, "Np 6d": 1, "Ca 3d": 1, "the rest": 2}, "shares_within_0.3_eV_of_the_conduction_band_bottom_percent": {"Np 5f": 51, "Se 4p": 36, "Ca 3d": 4, "Tl 6s": 3, "Tl 6p": 3, "the rest": 3}, "shares_of_the_highest_filled_state_percent": {"Np 5f": 44, "Se 4p": 39, "Tl 6s": 14, "Tl 6p": 1, "the rest": 2}, "shares_of_the_lowest_empty_state_percent": {"Np 5f": 55, "Se 4p": 28, "Ca 3d": 5, "Tl 6s": 5, "Tl 6p": 4, "Np 6d": 1, "the rest": 3}}, "structure": {"cell": {"a": 7.257, "b": 12.489, "c": 7.97, "beta": 107.5}, "sites": [["Tl", "2a", 0, 0, 0], ["Tl", "4g", 0, 0.3285, 0], ["Ca", "4h", 0, 0.165, 0.5], ["Np", "2d", 0, 0.5, 0.5], ["Se", "4i", 0.2596, 0, 0.7173], ["Se", "8j", 0.225, 0.344, 0.7073]], "relaxed_in": "r²SCAN+rVV10", "starting_structure": "a calculated one from the Alexandria database"}, "ground_state": {"method": "r²SCAN+rVV10", "program": "our DFT code", "energy_above_hull_meV_per_atom": 47, "magnetic_order": "antiferromagnetic"}, "notes_on_the_results": {"notes": ["Part of Tl 6p lies far down, among the s bands, which pull its lower mark down to −12.3 eV, and can pull its centre too, which comes out at −4.37 eV, so neither is given as a value.", "Part of Np 6d lies far down, among the s bands, which pull its lower mark down to −12.5 eV, and can pull its centre too, which comes out at −4.10 eV, so neither is given as a value."]}, "run_times": {"this_property": ["Our DFT code, r²SCAN+rVV10 single point with density of states, 2 runs (24 atoms, 75 k-points, 324-point k-mesh for the density of states, spin-polarised): 3.1 to 3.8 min each on 16 vCPUs (AMD EPYC).", "Of these, the runs added for the analysis of the shells (methods run: r²SCAN+rVV10) used 61 vCPU-minutes.", "Of these, the runs added for the analysis of the band edges (methods run: r²SCAN+rVV10) used 50 vCPU-minutes.", "A calculation may also rest on runs that weren't added for it."]}}